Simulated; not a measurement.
{"formula": "Ti2InS", "space_group": "R3m", "property": "Bader charges", "method": {"name": "r²SCAN, with Bader's analysis of the density", "program": "our DFT code", "known_error": "In our tests on over 100 crystals, our DFT code's and VASP's mean charges of an element differed by 0.01 e in the median, and by about 0.3 e at most, in perchlorates, where our DFT code's match a calculation with all the electrons."}, "notes": ["Sites are numbered by element in the order of the structure's list, and are given only where an element's atoms differ by 0.05 e or more.", "A Bader charge is not an oxidation state: in a salt it's usually smaller, and in an alloy it also counts how the atoms share the space.", "Our own script averages the atoms' charges, and gives any maximum of the density on a bond between two like atoms of a non-metal or metalloid to those atoms.", "Electrons between the atoms, as in an electride, count as an atom's unless the density has a maximum there."], "values": {"mean_charges_e": {"Ti": 1.24, "In": -0.77, "S": -1.7}, "charges_of_unlike_sites_e": {"Ti1": 1.27, "Ti2": 1.2}, "mean_basin_volumes_Å3": {"Ti": 11.9, "In": 27.3, "S": 19.5}}, "structure": {"cell": {"a": 3.364, "c": 21.654}, "sites": [["Ti", "3a", 0, 0, 0], ["Ti", "3a", 0, 0, 0.2102], ["In", "3a", 0, 0, 0.4374], ["S", "3a", 0, 0, 0.6053]], "relaxed_in": "r²SCAN", "starting_structure": "a calculated one from the Alexandria database"}, "ground_state": {"method": "r²SCAN", "program": "our DFT code", "energy_above_hull_meV_per_atom": 80, "magnetic_order": "none"}, "run_times": {"this_property": ["Our DFT code, r²SCAN single point with Bader charges (4 atoms, 3,200 k-points): 23 s on 4 vCPUs (AMD EPYC)."]}}